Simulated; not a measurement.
{"formula": "MgHfZr2N", "space_group": "P4/mmm", "property": "plasma frequency and Fermi velocity", "method": {"name": "r²SCAN", "program": "The DFT code and BoltzTraP2 26.3.1", "known_error": "In our tests on 28 metals, its plasma frequencies missed the measured ones by 13% in the median and were mostly too high, most of all in the magnets Fe and FeSn, at 1.7 and 2.6 times the measured."}, "notes": ["BoltzTraP2 interpolated the bands from 216 irreducible k-points. The sums over the Fermi surface are at 300 K, without spin–orbit coupling. The plasma frequency is Drude's, unscreened. All electrons are taken to have one mean free path λ, which isn't calculated. Correlations that make electrons heavier are left out."], "values": {"plasma_frequency_eV": 3.74, "rms_fermi_velocity_1e5_m_per_s": 4.21, "resistivity_times_mean_free_path_1e-16_ohm_m2": 15.5, "lowest_plasma_frequency_eV": 3.52, "highest_plasma_frequency_eV": 3.84, "resistivity_times_mean_free_path_along_best_axis_1e-16_ohm_m2": 15.2, "resistivity_times_mean_free_path_along_worst_axis_1e-16_ohm_m2": 16.1}, "structure": {"cell": {"a": 4.551, "c": 4.397}, "sites": [["Mg", "1a", 0, 0, 0], ["Hf", "1c", 0.5, 0.5, 0], ["Zr", "2e", 0, 0.5, 0.5], ["N", "1d", 0.5, 0.5, 0.5]], "relaxed_in": "r²SCAN", "starting_structure": "a calculated one from the Alexandria database"}, "ground_state": {"method": "r²SCAN", "program": "dft", "energy_above_hull_meV_per_atom": 65, "magnetic_order": "none"}, "notes_on_the_results": {"notes": ["The plasma frequency is 3.84 eV in the ab plane and 3.52 along c, with a root mean square of 3.74. On their own k-mesh, these sums have 0.55 states per eV and atom at the Fermi level.", "The resistivity times λ is 15.2 × 10⁻¹⁶ Ω m² in the ab plane and 16.1 along c, with a harmonic mean of 15.5."]}, "run_times": {"this_property": ["r²SCAN single point with band energies, 3 runs (5 atoms, 490 k-points): from 8 s (bands at 90 k-points) to 15 s (bands at 320 k-points) on 4 vCPUs (AMD EPYC), summing to 35 s.", "BoltzTraP2, band interpolation and Boltzmann transport, 2 runs (5 atoms): 4 s (5 bands, 216 irreducible k-points) and 5 s (4 bands, 90 irreducible k-points) on 4 vCPUs (AMD EPYC).", "Together these used 2.9 vCPU-minutes."]}}